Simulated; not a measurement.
{"formula": "CuAlSnSe4", "space_group": "I-4", "property": "second-order optical susceptibility", "method": {"name": "r²SCAN perturbation theory to third order, for the electrons at low frequency with the ions held, on the structure from r²SCAN+rVV10", "program": "The DFT code, with our own scripts for the figures over directions", "known_error": "In our tests on CdTe, ZnGeP₂, GaAs and ZnO, whose gaps in r²SCAN are under 1.5 eV, the largest entries were 1.2, 1.2, 1.35 and 3.2 times those measured with infrared light (ZnO's by Zu et al., arXiv:2304.14532), and a smaller entry was far rougher."}, "notes": ["The response has local fields but no excitons, and keeps r²SCAN's own gap, which is about 0.9 eV on its k-mesh, though a mesh can miss the band edges.", "d is half of χ⁽²⁾, in Voigt's notation with x, y and z along a, b and c. Symmetry, and Kleinman's at low frequency, gives the entries that aren't listed, and all change sign in the inverted crystal.", "A powder's d is Kurtz and Perry's root mean square over orientations, which ignores phase matching. The largest d is a size, without its sign.", "Copper's filled 3d levels lie too high in r²SCAN, which often makes the gap far too narrow, so the electrons' response may be several times too large.", "The values leave out spin–orbit coupling.", "The remaining notes are on the crystal's structure and ground state.", "r²SCAN+rVV10 puts Cu's and Ag's filled d levels too high, so such a compound's gap is typically 0.6 to 1.1 eV too narrow, and can close."], "structure": {"cell": {"a": 5.561, "c": 11.12}, "sites": [["Cu", "2a", 0, 0, 0], ["Al", "2b", 0, 0, 0.5], ["Sn", "2c", 0, 0.5, 0.25], ["Se", "8g", 0.2257, 0.2719, 0.6244]], "relaxed_in": "r²SCAN+rVV10", "starting_structure": "a calculated one from the Materials Project"}, "values": {"powder_d_pm_per_V": 70.0, "largest_d_with_pump_and_harmonic_polarised_alike_pm_per_V": 95.6, "light_polarised_for_that_d": "at θ = 55° from z and φ = 37° from x", "d_pm_per_V": {"d14": 79.6, "d31": 22.9}, "refractive_indices_for_light_polarised": {"across c": 2.842, "along c": 2.928}, "miller_ratio_pm_per_V": 0.184}, "ground_state": {"method": "r²SCAN+rVV10", "program": "dft", "energy_above_hull_meV_per_atom": 11, "magnetic_order": "none"}, "notes_on_the_results": {"notes": ["Miller's ratio is the powder's d over the cube of the mean linear susceptibility. The run bounds its own numerical error at 0.01 pm/V in an entry of d."]}, "run_times": {"this_property": ["r²SCAN DFPT Raman tensors and χ⁽²⁾ with their ground state (7 atoms, 4×4×4 k-mesh, 9×9×9 k-mesh for the density and further k-points of its own for the field's response): 5.6 min on 16 vCPUs (Intel Xeon)."]}}